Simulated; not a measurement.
{"material": "amorphous Ge₂₈S₅₆Se₁₆", "family": "infrared chalcogenide glasses", "design": {"base": "S", "second": "Ge", "second_percent": 28, "third": "Se", "third_percent": 16, "fourth": null, "fourth_percent": 0}, "nominal_atomic_percent": {"Ge": 28.0, "S": 56.0, "Se": 16.0}, "method": "One cell of this glass, which learned potentials quenched from the melt and DFT then relaxed. One cell's values scatter about the glass's. The melts were cooled under a load, which was chosen to bring six trial glasses near their measured densities. So fast a quench leaves more disorder than a real glass has, and the composition may really crystallise or unmix. VASP then calculated the cells in r²SCAN+rVV10 at one k-point, without spin. A learned potential proposes how the ions follow a strain or a field, and directions in which it slides are pinned. That can leave one cell's modulus a fifth too high. The moduli are Voigt's averages, an upper bound. Neighbours are counted within 0.4 Å of the sum of their covalent radii but not across four-membered rings, and their means are over the atoms. The mean bond length averages each kind of bond's median. The formation energy is from the elements' crystals and molecules, with no correction. The electrons' responses are plain r²SCAN's. The spectrum is of independent electrons on a finer mesh, with the empty bands raised by HSE06's shift. Tauc's line is fitted where α is 100,000 to 400,000 per cm. The index is at 1550 nm, from that spectrum alone. The index leaves out the defects' absorption, below the Tauc gap or under 0.25 eV in r²SCAN. A nearly gapless cell's index can be a fifth from the others'.", "check_against_measurements": {"summary": "Against measurements on chalcogenide films and glasses, this method's mean error, and its root-mean-square error in a change, were: density 3% low and 4% (32 cases, and 1 with no value); Young's modulus 14% low and 20% (32 cases); index 7% high and 11% (18 cases); dielectric constant κ 4% high and 24% (8 cases, and 2 with no value); Tauc gap 22% low and 29% (27 cases). Over amorphous materials of all sorts, they were 1% high and 2% for 50 bond lengths, and 1% high and 13% for 53 coordination numbers. Between like materials the Tauc gap did no better than predicting no change. There were too few cases to judge dielectric constant κ. No formation energy or thermal conductivity was compared.", "properties": {"density": {"bar": "met", "least_change_taken_as_resolved": "10%"}, "Young's modulus": {"bar": "missed, with an error in a change of 20%, against a bar of 13% and 44% for predicting no change", "least_change_taken_as_resolved": "22%"}, "refractive index": {"bar": "missed, with an error in a change of 11%, against a bar of 3.5% and 22% for predicting no change", "least_change_taken_as_resolved": "13%"}, "mean bond length": {"bar": "missed, with an error in a change of 2.7% among films, against a bar of 2% and 22% for predicting no change", "least_change_taken_as_resolved": "4%"}, "mean coordination number": {"bar": "missed, with an error in a change of 13% (15% among films), against a bar of 10% and 69% for predicting no change", "least_change_taken_as_resolved": "17%"}}, "failed": {"Tauc gap, between like materials": "an error in a change of 29%, against a bar of 9% and 24% for predicting no change"}}, "atoms_in_the_cell": {"Ge": 28, "S": 56, "Se": 16}, "density_g_per_cm3": 2.902, "youngs_modulus_gpa": 12.242, "mean_coordination": 2.56, "mean_bond_length_angstrom": 2.249, "formation_energy_ev_per_atom": -0.224, "static_dielectric_constant": 5.941, "refractive_index": 2.096, "bulk_modulus_gpa": 7.981, "shear_modulus_gpa": 4.919, "electronic_dielectric_constant": 4.451, "hse06_gap_between_levels_at_gamma_ev": 2.651, "failures": [], "structure_from_the_learned_potential": {"cubic_cell_side_angstrom": 14.162, "positions_angstrom": {"Ge": [[10.215, 9.261, 10.939], [12.107, 9.755, 14.03], [1.798, 3.127, 2.567], [9.036, 12.613, 2.831], [2.719, 13.95, 2.535], [0.527, 11.554, 0.814], [4.4, 5.339, 3.508], [9.418, 13.622, 6.043], [13.474, 13.704, 8.471], [12.346, 3.585, 3.749], [3.558, 12.01, 4.52], [11.907, 6.983, 8.677], [2.603, 5.718, 0.735], [4.279, 12.647, 7.877], [7.444, 7.282, 11.829], [1.378, 8.338, 0.26], [1.271, 11.338, 9.743], [4.078, 12.388, 11.172], [5.092, 7.079, 7.855], [10.331, 4.9, 6.321], [2.568, 1.156, 9.304], [12.488, 10.356, 8.468], [3.643, 8.492, 5.32], [10.513, 1.374, 1.644], [10.164, 5.981, 2.796], [7.045, 4.091, 7.415], [8.121, 13.776, 13.928], [8.443, 6.598, 0.336]], "S": [[13.212, 11.543, 13.331], [12.265, 5.312, 2.36], [2.239, 11.775, 7.76], [0.856, 1.006, 7.831], [8.991, 5.827, 12.472], [10.318, 5.456, 8.464], [11.505, 0.636, 8.477], [13.774, 10.474, 2.596], [6.132, 0.073, 12.957], [10.071, 9.73, 13.127], [8.08, 8.864, 10.374], [1.935, 13.537, 4.592], [2.629, 10.709, 11.347], [1.234, 3.958, 0.582], [5.727, 6.127, 10.963], [4.639, 5.032, 1.31], [11.944, 2.438, 0.269], [3.582, 1.806, 2.316], [1.659, 7.179, 2.134], [11.219, 0.791, 6.442], [6.922, 3.352, 9.551], [8.439, 1.549, 0.787], [5.036, 9.097, 6.95], [2.344, 10.324, 0.471], [9.949, 7.764, 1.485], [0.096, 9.488, 9.515], [10.83, 11.082, 9.797], [12.431, 0.914, 13.149], [11.82, 10.152, 2.089], [4.917, 7.493, 3.789], [2.92, 0.135, 11.269], [10.834, 0.576, 11.907], [9.798, 13.092, 12.561], [8.264, 0.041, 4.216], [13.134, 11.972, 7.067], [4.72, 7.628, 10.006], [6.819, 7.979, 13.879], [10.246, 11.544, 5.695], [5.264, 12.18, 5.93], [12.396, 4.179, 5.9], [2.044, 7.34, 6.336], [5.509, 11.853, 9.55], [10.42, 2.473, 3.584], [8.802, 3.28, 6.307], [7.702, 12.072, 1.141], [2.65, 3.294, 9.952], [2.36, 4.629, 4.127], [4.408, 12.509, 2.517], [7.122, 6.319, 7.42], [7.664, 14.007, 7.411], [11.635, 7.582, 10.802], [13.509, 3.969, 9.305], [2.421, 10.112, 4.458], [13.997, 12.921, 10.455], [5.131, 12.423, 13.141], [6.097, 4.061, 4.225]], "Se": [[11.174, 13.292, 2.023], [8.139, 14.145, 9.537], [3.385, 5.672, 6.903], [14.104, 2.004, 3.543], [8.767, 2.228, 9.835], [5.32, 3.128, 6.057], [9.715, 6.755, 4.978], [8.337, 4.774, 1.84], [11.711, 8.661, 7.025], [13.377, 7.85, 13.581], [4.464, 0.844, 7.989], [14.078, 6.016, 8.658], [8.853, 10.696, 4.222], [2.649, 6.983, 12.93], [0.693, 3.527, 10.96], [1.155, 13.808, 0.776]]}}, "structure_relaxed_by_dft": {"cubic_cell_side_angstrom": 14.284, "positions_angstrom": {"Ge": [[10.338, 9.33, 11.062], [12.231, 9.867, 14.158], [1.781, 3.195, 2.625], [9.134, 12.725, 2.839], [2.667, 14.089, 2.598], [0.538, 11.679, 0.795], [4.383, 5.406, 3.602], [9.493, 13.685, 6.091], [13.565, 13.788, 8.572], [12.425, 3.592, 3.763], [3.517, 12.105, 4.572], [12.021, 7.043, 8.755], [2.607, 5.819, 0.811], [4.281, 12.718, 7.924], [7.567, 7.321, 11.929], [1.398, 8.458, 0.303], [1.287, 11.449, 9.852], [4.125, 12.525, 11.243], [5.163, 7.178, 7.937], [10.442, 4.939, 6.362], [2.595, 1.132, 9.305], [12.609, 10.442, 8.606], [3.663, 8.569, 5.391], [10.599, 1.367, 1.654], [10.276, 6.027, 2.816], [7.144, 4.192, 7.497], [8.178, 13.882, 14.058], [8.58, 6.628, 0.333]], "S": [[13.329, 11.669, 13.436], [12.374, 5.333, 2.385], [2.222, 11.865, 7.838], [0.815, 0.975, 7.911], [9.132, 5.874, 12.578], [10.439, 5.504, 8.514], [11.596, 0.616, 8.555], [13.962, 10.474, 2.522], [6.197, 0.093, 13.067], [10.186, 9.796, 13.255], [8.198, 8.941, 10.497], [1.872, 13.618, 4.644], [2.667, 10.842, 11.455], [1.225, 4.052, 0.644], [5.813, 6.214, 11.051], [4.633, 5.101, 1.393], [12.007, 2.423, 0.245], [3.546, 1.829, 2.416], [1.658, 7.302, 2.193], [11.268, 0.772, 6.533], [7.04, 3.405, 9.616], [8.516, 1.537, 0.8], [5.07, 9.198, 7.012], [2.369, 10.455, 0.463], [10.07, 7.814, 1.503], [0.11, 9.585, 9.653], [10.948, 11.172, 9.939], [12.472, 0.875, 13.262], [11.979, 10.255, 2.099], [4.902, 7.576, 3.828], [2.95, 0.144, 11.293], [10.863, 0.561, 12.03], [9.865, 13.185, 12.703], [8.354, 0.014, 4.244], [13.241, 12.048, 7.176], [4.815, 7.723, 10.106], [6.934, 7.994, 13.987], [10.372, 11.633, 5.703], [5.253, 12.254, 5.957], [12.481, 4.149, 5.931], [2.097, 7.392, 6.435], [5.535, 11.966, 9.607], [10.508, 2.462, 3.616], [8.871, 3.357, 6.352], [7.754, 12.182, 1.172], [2.67, 3.287, 9.926], [2.327, 4.709, 4.188], [4.355, 12.637, 2.565], [7.209, 6.426, 7.497], [7.717, 14.04, 7.44], [11.772, 7.651, 10.891], [13.66, 3.985, 9.244], [2.398, 10.19, 4.56], [14.116, 13.024, 10.568], [5.176, 12.577, 13.224], [6.089, 4.12, 4.291]], "Se": [[11.267, 13.406, 2.003], [8.172, 14.274, 9.579], [3.485, 5.742, 6.979], [14.212, 2.044, 3.569], [8.862, 2.208, 9.817], [5.403, 3.21, 6.17], [9.858, 6.801, 5.008], [8.476, 4.8, 1.84], [11.815, 8.758, 7.148], [13.535, 7.983, 13.705], [4.435, 0.789, 7.908], [14.183, 6.07, 8.668], [9.024, 10.777, 4.184], [2.683, 7.075, 13.113], [0.695, 3.51, 10.907], [1.123, 13.958, 0.814]]}}, "run_times": ["melt and quench on a learned NEP in LAMMPS, and an anneal on PET-MAD-S 1.6, 6 runs (100 atoms): 1,135 to 1,205 s each on 4 vCPUs (AMD EPYC).", "r²SCAN+rVV10 relaxation in VASP, 6 runs (100 atoms): 273 to 602 s each on 16 vCPUs (AMD EPYC, Intel Xeon).", "r²SCAN response to a field in VASP, 4 runs (100 atoms): 980 to 2,597 s each on 16 vCPUs (AMD EPYC, Intel Xeon).", "r²SCAN+rVV10 force constants in VASP, 4 runs (100 atoms): 581 to 702 s each on 16 vCPUs (AMD EPYC, Intel Xeon).", "r²SCAN+rVV10 elastic constants in VASP, 6 runs (100 atoms): 703 to 1,280 s each on 16 vCPUs (AMD EPYC, Intel Xeon).", "HSE06 levels in VASP, 4 runs (100 atoms): 178 to 279 s each on 16 vCPUs (AMD EPYC, Intel Xeon).", "r²SCAN optical spectrum in VASP, 4 runs (100 atoms): 376 to 945 s each on 16 vCPUs (AMD EPYC, Intel Xeon)."]}